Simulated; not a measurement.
{"formula": "K2HgSnSe4", "space_group": "I-42m", "property": "Bader charges", "method": {"name": "r²SCAN+rVV10, with Bader's analysis of the density", "program": "our DFT code", "known_error": "In our tests on over 100 crystals, our DFT code's and VASP's mean charges of an element differed by 0.01 e in the median, and by about 0.3 e at most, in perchlorates, where our DFT code's match a calculation with all the electrons."}, "notes": ["A Bader charge is not an oxidation state: in a salt it's usually smaller, and in an alloy it also counts how the atoms share the space.", "Our own script averages the atoms' charges, and gives any maximum of the density on a bond between two like atoms of a non-metal or metalloid to those atoms.", "The values leave out spin–orbit coupling.", "The remaining notes are on the crystal's structure and ground state.", "The gap in r²SCAN+rVV10 is typically 20 to 30% too narrow, by our tests."], "structure": {"cell": {"a": 8.007, "c": 6.994}, "sites": [["K", "4c", 0, 0.5, 0], ["Hg", "2a", 0, 0, 0], ["Sn", "2b", 0, 0, 0.5], ["Se", "8i", 0.1743, 0.1743, 0.2685]], "relaxed_in": "r²SCAN+rVV10", "starting_structure": "a measured one from the Crystallography Open Database"}, "values": {"mean_charges_e": {"K": 0.81, "Hg": 0.41, "Sn": 1.27, "Se": -0.82}, "mean_basin_volumes_Å3": {"K": 20.4, "Hg": 25.0, "Sn": 19.9, "Se": 34.6}}, "ground_state": {"method": "r²SCAN+rVV10", "program": "our DFT code", "energy_above_hull_meV_per_atom": 0, "magnetic_order": "none"}, "run_times": {"this_property": ["Our DFT code, r²SCAN+rVV10 single point with Bader charges (8 atoms, 192 k-points): 26 s on 4 vCPUs (AMD EPYC)."]}}